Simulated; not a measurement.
{"formula": "CaGe2NbO7", "space_group": "C2", "property": "refractive index and optical absorption", "method": {"name": "r²SCAN by independent particles, moved to HSE06's gap, without excitons, local fields, phonons or spin–orbit coupling", "program": "dft", "known_error": "We have no test on magnets, and in our tests on 54 other crystals with direct gaps over 1.2 eV, it missed the refractive index measured below the gap by 3% on average."}, "notes": ["The onsets share the error of HSE06's gap. In our one test on a magnet of a 4d or 5d metal HSE06's gap was about 2 eV wider than the measured one, and in 44 magnetic insulators of 3d metals it missed by 0.7 eV on average.", "Coordinates of k are in the reciprocal axes of the conventional cell.", "The remaining notes are on the crystal's structure and ground state.", "r²SCAN can choose the wrong magnetic order, or give one to a crystal that really has none."], "caution": "Some of these results are doubtful; see the notes after them.", "values": {"refractive_index_at_long_wavelengths": 1.91, "electronic_permittivity": 3.65, "refractive_index_at_589_nm": 2.18, "refractive_index_at_589_nm_by_polarisation": {"at 18° from a": 2.03, "along b": 2.17, "at 28° from c": 2.33}, "birefringence_at_long_wavelengths": 0.04, "birefringence_at_589_nm": 0.302, "abbe_number": null, "onset_of_direct_absorption_at_1_per_μm_eV": 2.21, "onset_above_band_gap_eV": 0.04, "onset_of_direct_absorption_at_10_per_μm_eV": 2.25, "direct_absorption_at_589_nm_per_μm": 0, "efficiency_of_an_ideal_solar_cell_0.5_μm_thick_by_direct_absorption_percent": 11.7}, "structure": {"cell": {"a": 6.924, "b": 8.741, "c": 4.84, "beta": 100.25}, "sites": [["Ca", "2a", 0, 0, 0], ["Ge", "4c", 0.2214, 0.2833, 0.4213], ["Nb", "2a", 0, 0.6082, 0], ["O", "2b", 0, 0.2068, 0.5], ["O", "4c", 0.1113, 0.7926, 0.2665], ["O", "4c", 0.1919, 0.4535, 0.2333], ["O", "4c", 0.2234, 0.6332, 0.7972]], "relaxed_in": "r²SCAN", "starting_structure": "a calculated one from the Alexandria database"}, "ground_state": {"method": "r²SCAN", "program": "dft", "energy_above_hull_meV_per_atom": 105, "magnetic_order": "ferromagnetic"}, "notes_on_the_results": {"notes": ["Every transition is moved up by 1.33 eV, which makes the least direct gap 2.21 eV, as in HSE06. The band gap in HSE06 is 2.17 eV, and without phonons nothing is absorbed between the two.", "The transition across r²SCAN's least direct gap, at a point near k = (0.32, 0.45, 0.14), is weak: its Kane energy 2|p|²/m is 0.05 eV, as a mean over polarisations. No transition at that point up to 3.0 eV higher has a mean Kane energy of 1 eV. But absorption is strong just above that gap, so the transition across the least direct gap doesn't describe the edge.", "The polarisations' onsets lie close together: their spread, from where one reaches 1 per μm to where all do, is 0.03 eV.", "Up to 9 eV, the mean ε₂, smoothed by 0.1 eV, has peaks of 2.4 at 2.4 eV, 0.40 at 3.8 eV and 3.5 at 7.7 eV.", "The mean index doesn't rise from 656 nm to 486, where it is 2.04 and 1.32, so it has no Abbe number.", "Sunlight (AM1.5G) offers 11.1 mA/cm² above the band gap of 2.17 eV, of which a film 500 nm thick on a mirror, with no reflection at its front, absorbs 6.8. With only the radiative loss of a perfect absorber with that gap, a film's efficiency would be 11.7%. That is as uncertain as the absorption near the edge.", "The shift exceeds the gap that it corrects, so the strength of the absorption near the edge is uncertain. Where that absorption is strong, the index is uncertain too, even at long wavelengths. In a magnet one shift for all transitions is crude, and those within an ion's own shell, which colour many such crystals, are missing.", "The remaining notes are on the crystal's structure and ground state.", "Without a U, the gap in r²SCAN of a compound with moments on an open d shell can be several times too narrow."]}, "run_times": {"this_property": ["HSE06 single point with band energies (11 atoms, 54 k-points, bands at 8 k-points, spin-polarised): 56 s on 16 vCPUs (AMD EPYC).", "r²SCAN single point with independent-particle optics (11 atoms, 384 k-points, 192-point k-mesh for the optics, 90 bands, k·p interpolation between the k-points, spin-polarised): 54 s on 16 vCPUs (AMD EPYC).", "r²SCAN single point with independent-particle optics (11 atoms, 384 k-points, 1 k-point for the optics, 25 empty bands, spin-polarised): 44 s on 16 vCPUs (AMD EPYC).", "Together these used 41 vCPU-minutes."]}}